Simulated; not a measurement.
{"formula": "HfCu6Si2", "space_group": "P4/mmm", "property": "electric field gradients and quadrupole couplings", "method": {"name": "r²SCAN", "program": "dft", "known_error": "In our tests on 74 crystals, 83 quadrupole couplings of various elements lay typically 10% from the measured ones, and within 25% four times in five, though small ones can be far off."}, "notes": ["Spin–orbit coupling is left out, which can move the gradients at and beside Hf. In our tests it moved some heavy elements' by next to nothing, and Bi's in Bi₂Se₃ by over half."], "caution": "Some of these results are doubtful; see the notes after them.", "values": {"sites": null}, "structure": {"cell": {"a": 3.692, "c": 8.53}, "sites": [["Hf", "1a", 0, 0, 0], ["Cu", "1b", 0, 0, 0.5], ["Cu", "1d", 0.5, 0.5, 0.5], ["Cu", "4i", 0, 0.5, 0.296], ["Si", "2h", 0.5, 0.5, 0.134]], "relaxed_in": "r²SCAN", "starting_structure": "a calculated one from the Alexandria database"}, "ground_state": {"method": "r²SCAN", "program": "dft", "energy_above_hull_meV_per_atom": 48, "magnetic_order": "none"}, "notes_on_the_results": {"notes": ["The gradients are for atoms at rest. Vzz is the tensor's principal value of largest size, in 10²¹ V/m², and η its asymmetry. C_Q is the size of eQVzz/h, for ⁶³Cu, which has spin 3/2 and Q = −220 mb (Stone, IAEA, INDC(NDS)-0833, 2021). A site's number counts its element's sites in the structure's order. None is given as a value, since a gradient at Cu didn't settle.", "The gradient at Cu1 didn't settle, since its Vzz of about +0.12 changes by 0.05 on a coarser mesh of k-points.", "At Cu2, Vzz = +1.28 along c and η = 0, so ⁶³Cu has C_Q = 6.81 MHz and its NQR line at 3.40 MHz.", "At Cu3, Vzz = −1.25 at right angles to c and η = 0.43, so ⁶³Cu has C_Q = 6.66 MHz and its NQR line at 3.43 MHz.", "By Löwdin's projections, Cu2's d orbitals hold 9.79 electrons, and dxy + dx²−y² − (dxz + dyz)/2 − dz² is +0.01, with z along the axis of Vzz; Cu3's d orbitals hold 9.73 electrons, and dxy + dx²−y² − (dxz + dyz)/2 − dz² is −0.05, with z along the axis of Vzz. These counts move charge from anions to cations, so they compare only between sites with like neighbours, and to about 0.03 electron. A positive imbalance makes Vzz more positive, but uneven p orbitals, which aren't counted, often outweigh it.", "Vzz at other sites: Hf +6.69, Si +1.50.", "At another element's site that isn't called unsure, a coarser mesh of k-points may change the gradient by up to a quarter, or by 0.04 × 10²¹ V/m² where it is small."]}, "run_times": {"this_property": ["r²SCAN single point with electric field gradients (9 atoms, 3,388 k-points): 20 s on 16 vCPUs (AMD EPYC).", "r²SCAN single point with electric field gradients (9 atoms, 1,620 k-points): 41 s on 4 vCPUs (AMD EPYC).", "r²SCAN single point (9 atoms, 768 k-points): 29 s on 4 vCPUs (AMD EPYC).", "Together these used 10 vCPU-minutes."]}}